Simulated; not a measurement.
{"material": "amorphous Ta₆₆Ge₂₉Nb₅ oxide", "family": "optical oxide films and glasses", "design": {"base": "Ta", "second": "Nb", "second_percent": 5, "third": "Ge", "third_percent": 29, "fourth": null, "fourth_percent": 0}, "nominal_atomic_percent": {"Ge": 8.64, "Nb": 1.49, "O": 70.19, "Ta": 19.67}, "method": "One cell of this glass, which learned potentials quenched from the melt and DFT then relaxed. One cell's values scatter about the glass's. Springs kept the hot anions from pairing. So fast a quench leaves more disorder than a real glass has, and the composition may really crystallise or unmix. VASP then calculated the cells in r²SCAN+rVV10 at one k-point, without spin. A cell counts as relaxed if no force is over 0.15 eV/Å. A learned potential proposes how the ions follow a strain or a field, and directions in which it slides are pinned. That can leave one cell's modulus a fifth too high. The moduli are Voigt's averages, an upper bound. Neighbours are counted within 1.32 times the cation's usual distance to its three nearest anions, and their means are over the cations. The mean bond length averages each kind of bond's median. The formation energy is from the elements' crystals and molecules, whose runs had their own cutoff and k-meshes, with no correction. The electrons' responses are plain r²SCAN's. The spectrum is of independent electrons on a finer mesh, with the empty bands raised by HSE06's shift. Tauc's line is fitted where α is 30,000 to 200,000 per cm, and no gap is given where it ends well below the cells' lowest transitions. The index is at 633 nm, from ε∞ in a finite field, with that spectrum's dispersion.", "check_against_measurements": {"summary": "Against measurements on dense films and bulk glasses of oxides and oxynitrides, this method's mean error, and its root-mean-square error in a change, were: density 1% low and 5% (45 cases); Young's modulus 18% low and 21% (29 cases); index 1% high and 3% (34 cases); dielectric constant κ 3% low and 37% (76 cases); Tauc gap 13% low and 23% (31 cases, and 1 with no value). Over amorphous materials of all sorts, they were 1% high and 2% for 50 bond lengths, and 1% high and 13% for 53 coordination numbers. No formation energy or thermal conductivity was compared.", "properties": {"density": {"bar": "met", "least_change_taken_as_resolved": "12%"}, "Young's modulus": {"bar": "missed, with an error in a change of 21% (23% among films), against a bar of 11% and 64% for predicting no change", "least_change_taken_as_resolved": "26%"}, "refractive index": {"bar": "missed, with an error in a change of 4.1% among films, against a bar of 3.5% and 19% for predicting no change", "least_change_taken_as_resolved": "7%"}, "dielectric constant κ": {"bar": "missed, with an error in a change of 37% (45% among films), against a bar of 15% and 90% for predicting no change", "least_change_taken_as_resolved": "57%"}, "Tauc gap": {"bar": "missed, with an error in a change of 23%, against a bar of 9% and 39% for predicting no change", "least_change_taken_as_resolved": "26%"}, "mean bond length": {"bar": "missed, with an error in a change of 2.7% among films, against a bar of 2% and 22% for predicting no change", "least_change_taken_as_resolved": "4%"}, "mean coordination number": {"bar": "missed, with an error in a change of 13% (15% among films), against a bar of 10% and 69% for predicting no change", "least_change_taken_as_resolved": "17%"}}}, "atoms_in_the_cell": {"Ge": 8, "Nb": 2, "O": 71, "Ta": 20}, "density_g_per_cm3": 6.192, "youngs_modulus_gpa": 75.983, "mean_coordination": 5.033, "mean_bond_length_angstrom": 1.897, "formation_energy_ev_per_atom": -2.699, "static_dielectric_constant": 14.342, "refractive_index": 1.977, "tauc_gap_ev": 4.826, "bulk_modulus_gpa": 56.624, "shear_modulus_gpa": 29.766, "electronic_dielectric_constant": 3.765, "hse06_gap_between_levels_at_gamma_ev": 4.983, "failures": [], "structure_from_the_learned_potential": {"cubic_cell_side_angstrom": 11.405, "positions_angstrom": {"Ge": [[6.264, 6.404, 1.283], [4.589, 6.199, 7.186], [3.7, 3.709, 0.984], [6.253, 3.676, 2.814], [1.822, 9.799, 2.939], [11.044, 10.911, 1.096], [1.702, 7.588, 5.224], [2.555, 0.419, 8.618]], "Nb": [[10.066, 7.174, 7.691], [0.684, 2.926, 7.828]], "O": [[3.932, 2.146, 4.919], [3.068, 6.196, 8.077], [6.679, 2.105, 2.145], [6.017, 8.777, 9.668], [0.217, 6.169, 7.861], [2.492, 5.033, 1.418], [1.796, 10.649, 7.592], [0.802, 9.693, 1.527], [4.566, 0.034, 2.839], [3.661, 1.324, 7.68], [4.773, 10.406, 8.445], [10.298, 8.624, 6.521], [1.267, 6.342, 10.406], [6.933, 3.74, 4.408], [7.384, 8.414, 7.32], [2.196, 3.404, 6.944], [10.629, 11.016, 10.834], [8.002, 8.807, 4.272], [9.092, 6.099, 6.643], [6.81, 6.491, 5.288], [10.851, 2.349, 6.634], [0.195, 8.597, 8.732], [8.158, 0.48, 0.069], [9.226, 1.886, 9.127], [9.1, 7.046, 9.357], [7.043, 5.044, 2.025], [7.023, 10.479, 2.217], [6.737, 6.459, 10.989], [1.196, 1.513, 8.908], [6.76, 7.907, 2.074], [1.808, 8.136, 6.831], [2.942, 6.669, 4.293], [9.781, 7.616, 2.499], [10.539, 2.461, 4.102], [0.02, 3.588, 0.595], [1.21, 9.04, 4.377], [0.343, 0.982, 1.648], [5.299, 8.961, 4.069], [1.023, 7.029, 2.34], [4.802, 9.653, 0.497], [10.318, 11.013, 8.262], [3.054, 11.17, 10.165], [9.245, 5.457, 4.09], [8.29, 9.746, 9.372], [7.249, 0.414, 8.66], [4.513, 3.811, 2.712], [4.594, 4.725, 6.242], [0.226, 4.06, 9.287], [9.561, 10.522, 2.021], [8.659, 0.662, 3.861], [5.094, 4.355, 0.09], [0.301, 6.529, 5.019], [4.47, 3.706, 8.691], [6.296, 10.301, 6.232], [3.184, 8.77, 2.398], [1.675, 2.625, 3.183], [5.999, 2.321, 7.023], [9.444, 2.176, 1.787], [8.478, 8.578, 0.378], [8.497, 1.13, 6.501], [4.829, 7.731, 6.413], [8.245, 3.78, 6.785], [2.697, 3.546, 10.805], [11.011, 11.088, 5.621], [11.31, 4.648, 2.758], [4.576, 6.663, 1.601], [2.956, 8.351, 9.768], [2.147, 0.01, 3.481], [5.816, 6.055, 8.468], [7.133, 3.475, 9.367], [3.503, 1.992, 1.371]], "Ta": [[5.222, 9.818, 2.404], [3.223, 1.571, 3.228], [7.965, 5.058, 5.364], [8.42, 8.908, 2.448], [9.066, 0.159, 9.829], [10.847, 6.275, 3.369], [4.21, 2.867, 6.707], [2.857, 6.724, 2.415], [4.203, 9.634, 10.121], [1.634, 7.259, 8.724], [7.729, 2.301, 7.832], [5.698, 4.569, 9.667], [7.773, 8.03, 10.226], [1.136, 4.492, 10.866], [9.879, 1.119, 5.27], [8.13, 0.911, 2.006], [0.032, 10.028, 7.263], [6.613, 10.086, 8.071], [6.464, 8.449, 5.56], [11.29, 2.701, 2.374]]}}, "structure_relaxed_by_dft": {"cubic_cell_side_angstrom": 11.398, "positions_angstrom": {"Ge": [[6.195, 6.451, 1.215], [4.619, 6.207, 7.195], [3.758, 3.74, 1.024], [6.251, 3.823, 2.82], [1.772, 9.725, 3.01], [11.0, 10.876, 1.137], [1.736, 7.455, 5.234], [2.597, 0.355, 8.506]], "Nb": [[10.132, 7.147, 7.718], [0.704, 2.921, 7.771]], "O": [[3.943, 2.184, 4.875], [3.166, 6.133, 8.201], [6.638, 2.231, 2.143], [5.987, 8.826, 9.687], [0.253, 6.092, 7.865], [2.457, 5.005, 1.374], [1.814, 10.576, 7.481], [0.733, 9.631, 1.602], [4.471, 11.371, 2.916], [3.694, 1.292, 7.583], [4.724, 10.417, 8.433], [10.32, 8.57, 6.485], [1.287, 6.277, 10.407], [6.924, 3.807, 4.416], [7.345, 8.443, 7.375], [2.233, 3.393, 6.901], [10.603, 10.976, 10.856], [7.954, 8.824, 4.27], [9.04, 6.105, 6.742], [6.811, 6.522, 5.327], [10.845, 2.316, 6.591], [0.238, 8.556, 8.668], [8.117, 0.496, 0.073], [9.265, 1.881, 9.112], [9.16, 7.094, 9.38], [7.073, 5.184, 2.029], [6.962, 10.505, 2.241], [6.729, 6.477, 10.924], [1.232, 1.463, 8.761], [6.665, 7.958, 2.053], [1.926, 7.954, 6.845], [2.996, 6.566, 4.291], [9.762, 7.661, 2.51], [10.5, 2.482, 4.084], [0.049, 3.468, 0.53], [1.195, 8.944, 4.46], [0.325, 0.941, 1.691], [5.277, 8.922, 4.106], [1.078, 7.01, 2.369], [4.741, 9.715, 0.526], [10.321, 10.971, 8.268], [3.008, 11.165, 10.108], [9.263, 5.522, 4.155], [8.26, 9.784, 9.365], [7.224, 0.468, 8.697], [4.544, 4.223, 2.681], [4.598, 4.75, 6.219], [0.341, 3.995, 9.283], [9.491, 10.537, 2.04], [8.576, 0.722, 3.855], [5.14, 4.382, 0.088], [0.338, 6.399, 4.987], [4.501, 3.679, 8.667], [6.284, 10.338, 6.23], [3.17, 8.742, 2.463], [1.645, 2.638, 3.141], [6.035, 2.361, 6.991], [9.407, 2.157, 1.772], [8.411, 8.587, 0.372], [8.481, 1.059, 6.517], [4.814, 7.753, 6.438], [8.342, 3.73, 6.742], [2.772, 3.429, 10.853], [10.957, 11.054, 5.559], [11.124, 4.671, 2.586], [4.485, 6.79, 1.334], [2.937, 8.341, 9.782], [2.048, 11.357, 3.566], [5.901, 6.024, 8.421], [7.159, 3.473, 9.342], [3.71, 2.049, 1.553]], "Ta": [[5.161, 9.773, 2.434], [3.146, 1.507, 3.296], [7.984, 5.089, 5.402], [8.362, 8.927, 2.436], [9.058, 0.163, 9.85], [10.839, 6.293, 3.325], [4.236, 2.889, 6.691], [2.903, 6.648, 2.414], [4.175, 9.638, 10.139], [1.683, 7.201, 8.746], [7.765, 2.302, 7.822], [5.723, 4.564, 9.648], [7.759, 8.044, 10.18], [1.218, 4.417, 10.89], [9.844, 1.126, 5.258], [8.03, 0.948, 2.016], [0.009, 10.015, 7.208], [6.575, 10.146, 8.073], [6.46, 8.463, 5.584], [11.239, 2.695, 2.345]]}}, "run_times": ["melt and quench on the learned potential PET-MAD-S 1.6 (with VASP's single points, to correct its pressure), 6 runs (97 to 101 atoms): 6,169 to 7,668 s each on 4 vCPUs (AMD EPYC).", "r²SCAN+rVV10 relaxation in VASP, 6 runs (97 to 101 atoms): 475 to 3,402 s each on 16 vCPUs (AMD EPYC).", "r²SCAN response to a field in VASP, 4 runs (97 to 101 atoms): 1,299 to 3,946 s each on 16 vCPUs (AMD EPYC, Intel Xeon).", "r²SCAN+rVV10 force constants in VASP, 4 runs (97 to 101 atoms): 930 to 1,409 s each on 16 vCPUs (AMD EPYC, Intel Xeon).", "r²SCAN+rVV10 elastic constants in VASP, 6 runs (97 to 101 atoms): 1,668 to 3,182 s each on 16 vCPUs (AMD EPYC, Intel Xeon).", "HSE06 levels in VASP, 4 runs (97 to 101 atoms): 315 to 397 s each on 16 vCPUs (AMD EPYC).", "r²SCAN optical spectrum in VASP, 4 runs (97 to 101 atoms): 677 to 929 s each on 16 vCPUs (AMD EPYC, Intel Xeon)."]}